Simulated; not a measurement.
{"formula": "YScSe3", "space_group": "C2/m", "property": "point defect", "of": {"defect": "Br on Se's site", "site": ["Se", "4i", 0.25, 0, 0.743]}, "method": {"name": "r²SCAN+rVV10 supercell at one k-point, searched from several starting structures in PBEsol, corrected for its size, and set against HSE06's band edges", "program": "VASP 6.6.1, with our DFT code for the band edges and the permittivity, and pydefect 0.10.1 for the correction"}, "notes": ["Charges from +1 to −1 were calculated, in a supercell of 50 atoms whose images lie 11.0 Å apart. There, at one mean-value k-point, away from Γ, VASP relaxed eleven defect structures with PBEsol, and then, with r²SCAN+rVV10, the best at each charge that the defect held. A relaxation stops, often at its first step in the second functional, once it is predicted to gain under 4 meV more in the first or 8 meV in the second, and that gain is counted. One that runs out of steps may have up to 50 meV left. The size correction (after Kumagai and Oba) uses a static permittivity of 18 to 26 by axis. Of two sites it is on the one that is lowest at a charge of +1, by 0.13 eV in PBEsol. Its other charges were started only there, and on another site its levels may differ.", "Only the nearest neighbours are listed, so longer bonds may be left out."], "caution": "Some of these results are doubtful; see the notes after them.", "values": {"host_band_gap_eV": 1.44, "stable_charges": [1, 0], "transition_levels": [{"charges": "+1/0", "above_valence_band_eV": 1.43, "below_conduction_band_eV": 0.01, "kind": "shallow donor"}], "formation_energy_with_fermi_level_at_valence_band_top_eV": {"+1": -1.07, "0": 0.35}, "formation_energy_with_fermi_level_in_mid_gap_eV": -0.35, "growth_for_these_energies": {"favours_the_defect": "most", "chemical_potentials_from_elements_at_0_K_eV": {"Br": -2.0, "Se": -1.92}, "in_equilibrium_with": ["the phases into which the crystal would decompose, in its place", "solid Sc₂Se₃ from the Materials Project", "solid Y₂Se₃ from the Materials Project", "solid Sc₃Se₄ (structure by analogy)", "solid YSeBr from Alexandria"]}}, "structure": {"cell": {"a": 6.822, "b": 12.063, "c": 6.68, "beta": 109.79}, "sites": [["Y", "4g", 0, 0.3318, 0], ["Sc", "2a", 0, 0, 0], ["Sc", "2d", 0, 0.5, 0.5], ["Se", "4i", 0.25, 0, 0.743], ["Se", "8j", 0.244, 0.156, 0.2535]], "relaxed_in": "r²SCAN+rVV10", "starting_structure": "a calculated one from the Alexandria database"}, "ground_state": {"method": "r²SCAN+rVV10", "program": "our DFT code", "energy_above_hull_meV_per_atom": 25, "magnetic_order": "none"}, "notes_on_the_results": {"notes": ["Aligned by the mean electrostatic potential, HSE06's valence-band top lies 0.22 eV below r²SCAN+rVV10's, and its conduction-band bottom 0.23 eV above r²SCAN+rVV10's, whose gap is 0.99 eV with the supercell's settings. Unless it is said below, a deep level stays put while those edges move, so its depth changes by that edge's shift.", "The level (+1/0) is shallow: no deeper state of its electron was found by a search that began in PBEsol, and a hydrogen-like model with a calculated band mass of 0.42 free-electron masses binds it by roughly 0.013 eV.", "At a charge of +1, it has 2 Sc at 2.85 to 3.00 Å and 2 Y at 2.95 Å, where Se had 2 Sc at 2.72 to 2.80 Å and 2 Y at 2.83 Å.", "These energies put the crystal 25 meV per atom above its competing phases of other formulas, which is within the functional's error, so it is taken as level with them, which narrows the chemical potentials' range or fixes them.", "At a charge of −1 the extra electrons spread widely from each of the search's usual starting structures that settled in PBEsol, whose conduction band lies too low. So four distorted starting structures were relaxed again at a k-point where that band lies 0.38 eV higher. None gave a settled structure with those electrons localised in the gap. A DX centre isn't ruled out.", "Br₂ is taken as no richer than at 1000 K and 1 bar, and all else is at 0 K. With the Fermi level less than 1.07 eV above the valence-band top its energy is below zero, so it would form until it had pushed the Fermi level back.", "The remaining notes are on the crystal's structure and ground state.", "At its size, the gap in r²SCAN+rVV10 is typically 20 to 40% too narrow, by our tests, and can be under half the real one."], "on_the_method": {"known_error": "Twenty donors' levels were 0.15 eV from measured ones on average, but the seven deeper than 0.1 eV were 0.4 off and the worst 1.4; formation energies were 0.5 eV off for Schottky and Frenkel pairs, nearly all in halides, and a like calculation of neutral oxygen vacancies was 0.8 eV off."}}, "run_times": {"this_property": ["Our DFT code, r²SCAN single point, 2 runs (10 atoms): 8 s (36 k-points) and 21 s (180 k-points) on 4 vCPUs (AMD EPYC).", "Our DFT code, r²SCAN single point with band energies, 3 runs (10 atoms): from 12 s (80 k-points, bands at 4 k-points) to 25 s (36 k-points, bands at 68 k-points) on 4 vCPUs (AMD EPYC), summing to 50 s.", "Our DFT code, HSE06 single point (10 atoms, 4×4×4 k-mesh): 78 s on 16 vCPUs (AMD EPYC).", "Our DFT code, r²SCAN DFPT Γ-point phonons, permittivity and Born charges with their ground state (10 atoms, 4×4×4 k-mesh, further k-points of its own for the field's response): 65 s on 16 vCPUs (AMD EPYC).", "pydefect, finite-size charge corrections, 10 runs: 2 to 3 s each on 4 vCPUs, summing to 24 s.", "Its runs, timed or not, include those on the perfect crystal, and any on an element, but not those behind its hull of competing phases."]}}